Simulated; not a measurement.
{"formula": "V6CrFe", "space_group": "Cmmm", "property": "orbital make-up of the electronic states", "method": {"name": "r²SCAN, with Löwdin's projections of the states", "program": "our DFT code", "known_error": "In our tests on 61 crystals, our DFT code and VASP agreed within 0.05 eV on a centre and 1 point on a share nine times in ten, but another choice of orbitals often changes a share by 10 to 60% of itself, and typically moves a centre by 0.1 eV, or by 0.3 for an early metal's d and 0.7 for a metal's p."}, "notes": ["Our DFT code projects the states on free atoms' orbitals, made orthogonal by Löwdin's method, and our own script averages over energy, so counts and shares are approximate.", "A shell's centre is the mean energy of the middle 80% of its filled states, over all its element's atoms, and its marks are the means around their 10% and 90% points. Its count includes its share of the bonds, so a formally empty shell has one too.", "Energies are from the Fermi level, and states are counted down to −12 eV, or −17 for V 3d and Cr 3d. A shell may have gaps between its marks, so its centre is a mean and needn't be a level. Weight in a distant band can pull a mark far out, and the centre too.", "Densities of states are of both spins, and are converged to about 5%, except beside narrow peaks and in dips. Those at the Fermi level are averaged over about 0.1 eV, so beside a steep edge they take in its tail.", "The rest of the states lies in shells that aren't named, such as most elements' outer s, or in no orbital, as between the atoms. Most metals' empty p shells aren't projected on, so their neighbours' counts and shares take in part of that weight.", "The remaining notes are on the crystal's structure and ground state.", "r²SCAN puts the magnetic metals Cr, Fe and Co too low in energy beside many of their compounds, so one that has been made can seem unstable, most of all where that element is among its competing phases.", "r²SCAN can give a metal moments that are too large, or that the real one lacks, and can choose the wrong order."], "values": {"filled_shells": {"V 3d": {"electrons_per_atom": 4.0, "centre_eV": -1.6, "lower_mark_eV": -3.3, "upper_mark_eV": -0.4}, "Cr 3d": {"electrons_per_atom": 5.2, "centre_eV": -1.81, "lower_mark_eV": -3.3, "upper_mark_eV": -0.6}, "Fe 3d": {"electrons_per_atom": 6.8, "centre_eV": -2.32, "lower_mark_eV": -3.5, "upper_mark_eV": -0.9}}, "states_at_the_fermi_level_per_eV_per_atom": 0.76, "mean_states_per_eV_per_atom_in_ranges_from_the_fermi_level": {"−1.5 to 0 eV": 1.48, "−0.3 to 0 eV": 0.96, "0 to 0.3 eV": 0.7, "0 to 1.5 eV": 0.86}, "shares_at_the_fermi_level_percent": {"V 3d": 67, "Cr 3d": 9, "Fe 3d": 7, "the rest": 17}, "states_at_the_fermi_level_per_eV_per_atom_of_its_element": {"V 3d": 0.68, "Cr 3d": 0.56, "Fe 3d": 0.46}}, "structure": {"cell": {"a": 5.859, "b": 8.082, "c": 4.293}, "sites": [["V", "4e", 0.25, 0.25, 0], ["V", "4h", 0.2503, 0, 0.5], ["V", "4j", 0, 0.2481, 0.5], ["Cr", "2a", 0, 0, 0], ["Fe", "2b", 0.5, 0, 0]], "relaxed_in": "r²SCAN", "starting_structure": "a calculated one from the Alexandria database"}, "ground_state": {"method": "r²SCAN", "program": "our DFT code", "energy_above_hull_meV_per_atom": 20, "magnetic_order": "antiferromagnetic"}, "notes_on_the_results": {"notes": ["Within 1.5 eV of the Fermi level the density of states, per eV and atom and averaged over about 0.1 eV, is highest (1.83) at −1.35 eV. It stays above half of that from −1.93 to −0.12 eV, which reaches beyond those 1.5 eV. Within 1.5 eV of the Fermi level it is lowest (0.61) at +0.30 eV."]}, "run_times": {"this_property": ["Our DFT code, r²SCAN single point with density of states (16 atoms, 256 k-points, 1,568-point k-mesh for the density of states, spin-polarised): 67 s on 16 vCPUs (AMD EPYC)."]}}